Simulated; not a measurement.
{"formula": "Y2Zn5Ge", "space_group": "Cmcm", "property": "plasma frequency and Fermi velocity", "method": {"name": "r²SCAN", "program": "The DFT code and BoltzTraP2 26.3.1", "known_error": "In our tests on 28 metals, its plasma frequencies missed the measured ones by 13% in the median and were mostly too high, most of all in the magnets Fe and FeSn, at 1.7 and 2.6 times the measured."}, "notes": ["BoltzTraP2 interpolated the bands from 918 irreducible k-points. The sums over the Fermi surface are at 300 K, without spin–orbit coupling. The plasma frequency is Drude's, unscreened. All electrons are taken to have one mean free path λ, which isn't calculated. Correlations that make electrons heavier are left out."], "structure": {"cell": {"a": 4.248, "b": 15.769, "c": 8.74}, "sites": [["Y", "4a", 0, 0, 0], ["Y", "4c", 0, 0.1998, 0.25], ["Zn", "4c", 0, 0.3976, 0.25], ["Zn", "8f", 0, 0.187, 0.6072], ["Zn", "8f", 0, 0.3487, 0.5229], ["Ge", "4c", 0, 0.5535, 0.25]], "relaxed_in": "r²SCAN", "starting_structure": "a calculated one from the Alexandria database"}, "values": {"plasma_frequency_eV": 3.31, "rms_fermi_velocity_1e5_m_per_s": 4.72, "resistivity_times_mean_free_path_1e-16_ohm_m2": 23.6, "lowest_plasma_frequency_eV": 2.03, "highest_plasma_frequency_eV": 4.65, "resistivity_times_mean_free_path_along_best_axis_1e-16_ohm_m2": 12.5, "resistivity_times_mean_free_path_along_worst_axis_1e-16_ohm_m2": 57.3}, "ground_state": {"method": "r²SCAN", "program": "dft", "energy_above_hull_meV_per_atom": 0, "magnetic_order": "none"}, "notes_on_the_results": {"notes": ["The plasma frequency is 4.65 eV along a, 2.68 along c and 2.03 along b, with a root mean square of 3.31. On their own k-mesh, these sums have 0.34 states per eV and atom at the Fermi level.", "The resistivity times λ is 12.5 × 10⁻¹⁶ Ω m² along a, 33.2 along c and 57.3 along b, with a harmonic mean of 23.6."]}, "run_times": {"this_property": ["r²SCAN single point with band energies, 7 runs (16 atoms, 160 k-points): from 14 s (bands at 64 k-points) to 47 s (bands at 918 k-points) on 16 vCPUs (AMD EPYC), summing to 3.3 min.", "BoltzTraP2, band interpolation and Boltzmann transport, 4 runs (16 atoms): from 3 s (6 bands, 64 irreducible k-points) to 6 s (7 bands, 918 irreducible k-points) on 4 vCPUs (Intel Xeon), summing to 15 s.", "Together these used 54 vCPU-minutes."]}}